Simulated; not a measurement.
{"film": "amorphous InGaZnO₄", "defect": "one H in an oxygen vacancy", "method": "Plane-wave PAW DFT in VASP 6.6.1, with the potentials In_d, Ga_d_GW, Zn, O and H, at 450 eV, in a periodic amorphous cell of about 72 metal atoms, made self-consistent at the one k-point (¼, ¼, ¼). Each run begins with a rough one in PBEsol, which in a charged cell gives a BRMIX warning, as it starts from neutral atoms. Every run is a single point at a structure that r²SCAN relaxed in our DFT code, in a cell that a learned potential had quenched. A defect's structure is a minimum from a search about one site. It needn't be the lowest there, nor its charge the stable one. The cell has one defect for about 100 O, and a uniform background cancels any charge. Its O are matched to the perfect film's by the least movement, which also names any vacant site, and a distance from the defect is from the nearest of that site and its H. r²SCAN and LAK are meta-GGAs, and HSE06 is a screened hybrid. A shift is a core electron's binding energy, as XPS sees it, less its element's mean in the perfect cell. An initial-state shift has no hole, and is that of the depth of r²SCAN's 1s level, for the metals too. A shift with the hole comes from the cost in total energy of taking an electron from one atom's O 1s, In 3d, Ga 2p or Zn 2p shell and out of the cell, while the valence electrons relax, without spin, and the atoms and the other core electrons are held. That cost less the 1s level's depth is set against its mean over eight O, or two atoms of that metal, drawn at random from the perfect cell, and the difference is added to the initial-state shift. A defect's cell is aligned with the perfect one on the levels of the half of the atoms that lie furthest from the defect. The atoms described are any hydroxyl's O, the nearest metal to any H on metal and, where electrons are trapped, the nearby metal or pair of metals whose spheres gain most s electrons in r²SCAN. Beside an H, those must also match the metals that hold the electrons in our DFT code. If that leaves no O or no metal, the most changed one is added, which is that within 4 Å whose 1s level the defect moves most, up or down. In, Ga and Zn count as bonded to O within 2.65, 2.35 and 2.5 Å, and to H within 2.45, 2.2 and 2.25, and H to O within 1.3.", "film's_making": "The film is modelled by 8 cubic, periodic and stoichiometric cells of 168 atoms, with no surface and no hydrogen of their own. A learned potential cooled each from a melt, at 10 K/ps from 1,900 to 700 K, at no pressure. r²SCAN relaxed the cells to zero pressure, though a cube keeps a shear stress of about 1 GPa, and aged them: it put a vacancy (neutral, and +2) or a proton at each O, or a hydride beside each metal atom, relaxed, undid that and relaxed again, and kept any form that was over 0.04 eV lower with no O–O or metal–metal bond. A wider search can still find lower ones. A sputtered or ALD film isn't made so, and its structure may differ.", "known_errors": "An initial-state shift can have the wrong sign beside a defect: in our first 450 or so defects, r²SCAN's hole added 0.4 to 1.0 eV at a hydroxyl, and took 0.3 to 1.0 eV from a metal with trapped electrons, 0.2 ± 0.1 from a hydride's metal and 0.1 ± 0.2 from an O beside a vacancy. Beside a charged defect that was alone, with no free carriers, the shifts would be roughly 0.2 eV higher for each positive charge and lower for each negative one, which can be 100% of them, and that isn't added. The few drawn atoms leave the zero of the shifts with a hole unsure by about 0.04 eV, or 8% of a shift of 0.5 eV. In five defects' cells, a cutoff of 600 eV or four k-points moved r²SCAN's shifts by at most 0.01 eV, or 2% of their mean size. Between gases, such shifts were within about 5% of those of PySCF with all electrons, though each metal had only two or three gases. No larger cell was tried, and no second code has repeated a film.", "lab_check": "Against hydroxyls' measured O 1s shifts in eight crystalline hydroxides and oxyhydroxides, r²SCAN's were 14% (0.16 eV) off on average, mostly too small, which passes our bar of 25%. LAK's and HSE06's were 12% off. In amorphous InGaZnO₄, ZnGa₂O₄ and ZnAl₂O₄, seven separations of O 1s from a metal's line, less the same in that metal's own oxide, were 92% (0.23 eV) off in r²SCAN, which misses that bar, though the sources themselves scatter by 0.1 to 0.3 eV. The shifts of metal–metal bonds in GaSe and InSe had the right sign and were 33% too small, but are too few for a test. No shift at a vacancy or a hydride was checked.", "series": "XPS shifts: single H atoms in oxygen vacancies in amorphous InGaZnO₄", "cell": {"name": "cell 3, site 145", "atoms_with_no_defect": "In24 Ga24 Zn24 O96", "side_Å": 12.92, "film's_density_g/cm³": 5.84}, "charge": "−1", "hydrogen_is": "H on metal", "metals_about_the_vacant_site_in_the_perfect_film": "Ga2Zn", "atoms_within_4_Å_of_the_defect_or_described_below,_by_their_numbers_in_this_cell,_xyz_in_Å": "the vacant site: 0.14 0.42 0.25; H 167: 0.00 0.00 0.00; Ga 44: -0.61 -1.33 0.53; Zn 68: -0.82 2.73 0.30; O 134: -1.57 1.73 1.92; O 83: 0.94 0.32 2.89; O 78: -2.61 -1.02 -0.18; O 158: 0.95 -2.28 1.40; Ga 35: -0.91 0.34 2.95; O 108: -1.55 -1.25 2.22; O 104: -0.64 -2.87 -0.59; Ga 32: 1.91 1.82 2.39; O 132: -1.29 -1.06 -2.64; Zn 64: 0.51 -2.20 -2.26; O 122: 0.85 3.50 -0.43; O 163: -2.13 2.28 -1.14; O 106: 2.25 -2.04 -1.27; In 11: -2.83 0.39 -1.75; O 144: 3.32 1.09 1.24; O 90: 2.85 0.66 -1.93; Ga 29: 2.34 -2.89 0.33; In 5: -2.50 -2.57 -1.72; In 12: 0.55 4.38 2.74", "about_this_form": ["A wider search in r²SCAN has since found a lower form at this site and charge.", "The perfect film here is a lower form of the cell, to which the search for this defect led, though the drawn atoms are the first form's.", "Its H is bonded as at charge +1, and metals nearby trap the two further electrons. Except in Ga-rich films with no In, such forms nearly always lie over their site's form at +1 in HSE06, even with the Fermi level at the conduction edge.", "The film doesn't go back once this defect is undone, so its changes include a lasting rearrangement."], "atoms": [{"line": "O 1s of atom 122", "is": "the most changed O within 4 Å", "neighbours_(and_how_many_O_each_metal_has)": "Zn at 1.94 Å (4 O), Zn at 1.98 Å (4 O), Zn at 2.02 Å (5 O), Zn at 2.06 Å (4 O)", "from_the_defect_Å": 3.24, "in_the_perfect_film": "Ga at 1.88 Å (4 O), Zn at 1.98 Å (4 O), In at 2.19 Å (5 O), Zn at 2.24 Å (5 O)", "moved_from_there_Å": 1.92, "initial-state_shift_in_r²SCAN_eV": -0.52, "of_which_the_change_from_the_perfect_film_eV": -0.65, "shift_with_the_hole_eV": {"r²SCAN": -0.75, "LAK": -0.83, "HSE06": -0.85}}, {"line": "Ga 2p of atom 44", "is": "the nearest metal to an H on metal", "neighbours": "O at 1.90, 1.94, 2.02 and 2.15 Å; H at 1.56 Å; nearest metal Ga at 2.95 Å", "from_the_defect_Å": 1.56, "in_the_perfect_film": "O at 1.87, 1.92, 1.94, 2.01 and 2.04 Å; nearest metal Ga at 2.97 Å", "moved_from_there_Å": 0.12, "initial-state_shift_in_r²SCAN_eV": -0.07, "of_which_the_change_from_the_perfect_film_eV": 0.04, "shift_with_the_hole_eV": {"r²SCAN": -0.19, "LAK": -0.17, "HSE06": -0.22}}, {"line": "Ga 2p of atom 32", "is": "a metal with a share of the trapped electrons", "neighbours": "O at 1.86, 1.95 and 1.96 Å; nearest metal Zn at 2.80 Å", "from_the_defect_Å": 3.11, "in_the_perfect_film": "O at 1.85, 1.85, 1.85 and 1.88 Å; nearest metal Zn at 2.87 Å", "moved_from_there_Å": 1.4, "s_electrons_gained_in_r²SCAN": 0.1, "initial-state_shift_in_r²SCAN_eV": 0.14, "of_which_the_change_from_the_perfect_film_eV": 0.35, "shift_with_the_hole_eV": {"r²SCAN": -0.47, "LAK": -0.48, "HSE06": -0.48}}, {"line": "In 3d of atom 12", "is": "a metal with a share of the trapped electrons", "neighbours": "O at 2.15, 2.16, 2.19 and 2.20 Å; nearest metal Ga at 2.92 Å", "from_the_defect_Å": 4.7, "in_the_perfect_film": "O at 2.13, 2.14, 2.18, 2.18 and 2.19 Å; nearest metal Zn at 3.01 Å", "moved_from_there_Å": 0.12, "s_electrons_gained_in_r²SCAN": 0.07, "initial-state_shift_in_r²SCAN_eV": 0.3, "of_which_the_change_from_the_perfect_film_eV": -0.39, "shift_with_the_hole_eV": {"r²SCAN": -0.19, "LAK": -0.18, "HSE06": -0.22}}], "other_atoms_within_4_Å": {"columns": "the atom (and its neighbours), its distance from the defect in Å, its initial-state shift in r²SCAN, and the change in that from the perfect film, in eV", "rows": ["Zn 68 (4 O, was 5 O) 2.50 -0.04 0.00", "O 134 (Ga2Zn) 2.72 0.16 0.16", "O 83 (Ga2Zn) 2.76 0.01 0.26", "O 78 (In3Ga) 2.81 -0.09 0.06", "O 158 (Ga3) 2.84 0.11 -0.02", "Ga 35 (4 O) 2.90 0.17 0.16", "O 108 (InGa2) 2.99 0.07 0.17", "O 104 (InGaZn2) 3.00 -0.15 0.04", "O 132 (In2Zn2) 3.12 -0.53 0.18", "Zn 64 (5 O) 3.19 -0.19 0.16", "O 163 (InGaZn) 3.24 0.17 -0.04", "O 106 (Ga2Zn) 3.29 0.07 0.04", "In 11 (6 O) 3.35 0.11 0.40", "O 144 (In2GaZn) 3.40 -0.02 -0.25", "O 90 (InGa2) 3.49 -0.26 -0.06", "Ga 29 (4 O) 3.73 0.25 -0.08", "In 5 (6 O) 3.97 -0.43 0.05"]}, "initial-state_shifts_in_r²SCAN_of_the_cell's_95_O": {"mean_change_from_the_perfect_film_of_the_12_within_4_Å_eV": -0.01, "greatest_eV": {"here": 0.9, "at_the_same_sites_in_the_perfect_film": 0.97}, "number_over_+0.8_eV": {"here": 2, "at_the_same_sites_in_the_perfect_film": 3}}, "rough_addition_to_the_shifts_beside_the_defect_if_it_were_alone,_with_no_background_or_free_carriers,_as_a_point_charge_in_the_film's_calculated_static_permittivity_eV": -0.2, "mean_seconds_for_one_hole_on_16_vCPUs,_with_the_last_two_starting_from_r²SCAN's_orbitals": {"the start in PBEsol": 244, "r²SCAN": 448, "LAK": 510, "HSE06": 2747}, "run_times": ["r²SCAN ground state, with core levels and field gradients, in VASP, 2 runs (168 atoms): 492 to 923 s each on 16 vCPUs (AMD EPYC, Intel Xeon).", "single points with a core hole in r²SCAN, then LAK, then HSE06, in VASP, 4 runs (168 atoms): 3,187 to 4,933 s each on 16 vCPUs (AMD EPYC, Intel Xeon).", "LAK ground state, with core levels and field gradients, in VASP (168 atoms): 801 s on 16 vCPUs (Intel Xeon).", "HSE06 ground state, with core levels and field gradients, in VASP (168 atoms): 2,251 s on 16 vCPUs (Intel Xeon)."]}